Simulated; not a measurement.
{"formula": "Mg3NiPd12", "space_group": "P4/mmm", "property": "a calculation that gave no result", "of": {"calculation": "small strains"}, "method": {"name": "small strains, for the crystal as relaxed in r²SCAN", "program": "The DFT code for the ground state"}, "notes": ["The remaining notes are on the crystal's structure and ground state.", "r²SCAN can give a metal moments that are too large, or that the real one lacks, and can choose the wrong order."], "caution": "The crystal's structure or ground state is in some doubt; see the notes after the results.", "structure": {"cell": {"a": 3.897, "c": 15.682}, "sites": [["Mg", "1a", 0, 0, 0], ["Mg", "2g", 0, 0, 0.2536], ["Ni", "1b", 0, 0, 0.5], ["Pd", "1c", 0.5, 0.5, 0], ["Pd", "1d", 0.5, 0.5, 0.5], ["Pd", "2h", 0.5, 0.5, 0.2544], ["Pd", "4i", 0, 0.5, 0.1272], ["Pd", "4i", 0, 0.5, 0.3815]], "relaxed_in": "r²SCAN", "starting_structure": "a calculated one from the Alexandria database"}, "ground_state": {"method": "r²SCAN", "program": "dft", "energy_above_hull_meV_per_atom": 27, "magnetic_order": "ferromagnetic", "kind_of_order_is_decided_in_this_method": false}, "notes_on_the_results": {"notes": ["A strained cell's electrons did not reach self-consistency.", "The remaining notes are on the crystal's structure and ground state.", "The magnetic order is undecided, since the lowest states are too close to rank with confidence."]}, "run_times": {"this_calculation": ["r²SCAN relaxation in a fixed cell for the elastic constants, 3 runs (16 atoms, 1,445 k-points, spin-polarised): from 3.6 min (4 steps) to 11 min (5 steps) on 16 vCPUs (Intel Xeon), summing to 19 min.", "r²SCAN relaxation in a fixed cell for the elastic constants, 3 runs (16 atoms, 1,445 k-points, spin-polarised): from 6.3 min (3 steps) to 12 min (2 steps) on 16 vCPUs, summing to 30 min.", "r²SCAN relaxation in a fixed cell for the elastic constants, with its SCF unconverged, 4 runs (16 atoms, 1,445 k-points, spin-polarised): 29 to 68 min each on 16 vCPUs (Intel Xeon), summing to 3.0 h.", "Together these used 61 vCPU-hours."]}}